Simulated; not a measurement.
{"formula": "Ge3Si13", "space_group": "P1", "property": "vacancy", "of": {"defect": "Si vacancy", "site": ["Si", "1a", 0.8776, 0.7947, 0.982], "charge": 0}, "method": {"name": "r²SCAN supercell, relaxed in a fixed cell", "program": "dft", "known_error": "In 25 pure metals the vacancy's energy was 0.3 eV from the measured one on average and up to 1.1 eV off, and five vacancies other than O's in compounds with a gap were 0.2 to 1.1 eV too low; no alloy or metallic compound was checked, and of magnetic compounds only two oxides, whose O vacancies were 0.3 and 0.9 eV too high."}, "notes": ["It is in a supercell of 64 atoms that repeats every 10.3 Å.", "Only the neutral defect was calculated, though in a crystal with a gap a charged one may cost less.", "An element's sites are numbered in the order in which the structure lists them."], "caution": "Some of these results are doubtful; see the notes after them.", "structure": {"cell": {"a": 6.714, "b": 10.254, "c": 10.255, "alpha": 81.78, "beta": 70.9, "gamma": 83.74}, "sites": [["Ge", "1a", 0, 0, 0], ["Ge", "1a", 0.0008, 0.3736, 0.8759], ["Ge", "1a", 0.3724, 0.6059, 0.046], ["Ge", "1a", 0.5001, 0.8155, 0.062], ["Ge", "1a", 0.8728, 0.6735, 0.3581], ["Ge", "1a", 0.8739, 0.5506, 0.7305], ["Si", "1a", 0.0004, 0.2499, 0.2506], ["Si", "1a", -0.0003, 0.8787, 0.3754], ["Si", "1a", 0.0002, 0.755, 0.7478], ["Si", "1a", 0.0025, 0.498, 0.4966], ["Si", "1a", 0.3723, 0.8614, 0.2995], ["Si", "1a", 0.3725, 0.7369, 0.6708], ["Si", "1a", 0.3736, 0.1109, 0.5464], ["Si", "1a", 0.3746, 0.2329, 0.1717], ["Si", "1a", 0.3747, 0.4839, 0.4215], ["Si", "1a", 0.378, 0.9884, 0.9176], ["Si", "1a", 0.3794, 0.3597, 0.7941], ["Si", "1a", 0.4931, 0.6882, 0.4384], ["Si", "1a", 0.4962, 0.5636, 0.8082], ["Si", "1a", 0.499, 0.0631, 0.3134], ["Si", "1a", 0.5004, 0.1896, 0.9363], ["Si", "1a", 0.5008, 0.3127, 0.5613], ["Si", "1a", 0.5001, 0.4338, 0.1894], ["Si", "1a", 0.5002, 0.9393, 0.6854], ["Si", "1a", 0.8718, 0.1713, 0.857], ["Si", "1a", 0.8725, 0.0487, 0.2369], ["Si", "1a", 0.8722, 0.4203, 0.1126], ["Si", "1a", 0.8748, 0.2968, 0.4835], ["Si", "1a", 0.8739, 0.9249, 0.6084], ["Si", "1a", 0.8776, 0.7947, 0.982], ["Si", "1a", 0.9948, 0.6234, 0.1228], ["Si", "1a", 0.9994, 0.1264, 0.6239]], "relaxed_in": "r²SCAN", "starting_structure": "a calculated one from the Open Quantum Materials Database"}, "values": {"formation_energy_with_its_atom_put_in_its_element_eV": 3.59, "the_same_with_no_atom_moved_eV": 3.97, "element_as": "Si (space group Fd-3m)", "change_of_net_moment_muB": 0.0}, "ground_state": {"method": "r²SCAN", "program": "dft", "energy_above_hull_meV_per_atom": 5, "magnetic_order": "none"}, "notes_on_the_results": {"notes": ["Of the sites that DFT relaxed, the cheapest is Si24.", "Relaxing moves the nearest atoms: 2 Si by 0.19 to 0.31 Å inwards; 2 Ge by 0.24 to 0.35 Å inwards. The distances that shorten by 0.4 Å or more, to under 3.6 Å, are 1 Ge–Si from 3.86 to 3.00 Å and 1 Ge–Si from 3.85 to 3.34 Å.", "The crystal's gap in r²SCAN is 0.75 eV, and the vacancy leaves 2.0 empty states in it, about 0.4 eV above the valence band (from −0.3 to 0.7 eV in this cell). Further empty levels lie down to about 0.2 eV under the conduction band.", "A learned potential (PET-OMat) gave DFT its first guesses, and found no other low minimum by pushing the atoms around this vacancy. From the undistorted crystal, DFT reached the same energy. Also relaxed: Si25, 0.03 eV higher (its largest move is Ge's 0.42 Å and its shortest new contact is Ge–Si at 3.04 Å); Si10, 0.05 eV higher (its largest move is Ge's 0.34 Å and its shortest new contact is Ge–Ge at 3.21 Å); Si4, 0.05 eV higher (its largest move is Ge's 0.36 Å and its shortest new contact is Ge–Ge at 3.14 Å); Si13, 0.06 eV higher; Si19, 0.07 eV higher; Si21, 0.22 eV higher; Si11, 0.23 eV higher; Si3, 0.24 eV higher; Si17, 0.26 eV higher; Si12, 0.27 eV higher; Si5, 0.29 eV higher; Si2, 0.30 eV higher; and 13 more. Si15 doesn't count, since on relaxing a neighbour moves into the vacancy.", "The crystal lies above a mixture that has elemental Si, so Si's chemical potential in it may be above the element's, which would raise the energy by as much.", "The remaining notes are on the crystal's structure and ground state.", "At its size, the gap in r²SCAN is typically 20 to 40% too narrow, by our tests, and can be under half the real one."]}, "run_times": {"this_property": ["The learned potential PET-OMat, relaxations of a supercell with a vacancy (63 atoms, 26 defect positions): 4.9 min on 16 vCPUs (AMD EPYC).", "r²SCAN relaxation in a fixed cell, 88 runs (8 k-points): from 22 s (63 atoms, 6 steps) to 3.4 min (63 atoms, spin-polarised, 16 steps) on 16 vCPUs, summing to 66 min.", "r²SCAN single point, 143 runs: from 8 s (32 atoms, 16 k-points) to 9.7 min (63 atoms, 36 k-points, spin-polarised) on 16 vCPUs, summing to 1.7 h.", "Together these used 46 vCPU-hours.", "Its runs, timed or not, include those on the perfect crystal, but not any shared ones behind its element's energy."]}}